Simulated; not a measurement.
{"formula": "CsCaCl3", "space_group": "Pm-3m", "property": "band gap", "method": {"name": "HSE06, without phonons or spin–orbit coupling, but for the values that name the coupling", "program": "dft", "known_error": "In our tests on 19 halides to which it gave over 6 eV, HSE06 was 2 eV narrower than the measured gap on average."}, "values": {"band_gap_eV": 6.85, "gap_type": "indirect", "valence_top_at": "R", "conduction_bottom_at": "Γ", "least_direct_gap_eV": 7.07, "least_direct_gap_at": "Γ", "band_gap_with_spin_orbit_eV": 6.83}, "structure": {"cell": {"a": 5.367}, "sites": [["Cs", "1a", 0, 0, 0], ["Ca", "1b", 0.5, 0.5, 0.5], ["Cl", "3c", 0, 0.5, 0.5]], "relaxed_in": "r²SCAN+rVV10", "starting_structure": "a calculated one from the Materials Project"}, "ground_state": {"method": "r²SCAN+rVV10", "program": "dft", "energy_above_hull_meV_per_atom": 0, "band_gap_eV": 6.11, "magnetic_order": "none"}, "notes_on_the_results": {"notes": ["The gap with spin–orbit coupling is HSE06's, less the 0.02 eV that the coupling takes from the gap in r²SCAN on this structure."]}, "run_times": {"this_property": ["HSE06 single point (5 atoms, 32 k-points): 7 s on 16 vCPUs (Intel Xeon).", "r²SCAN single point, 2 runs (5 atoms): 4 s (256 k-points) and 7 s (54 k-points) on 4 vCPUs.", "r²SCAN single point with band energies, 2 runs (5 atoms, 54 k-points): 6 s (bands at 36 k-points) and 7 s (bands at 10 k-points) on 4 vCPUs (AMD EPYC).", "r²SCAN+SOC single point with band energies (5 atoms, 54 k-points, with a search for the band edges over many further k-points): 4 s on 16 vCPUs (AMD EPYC).", "Together these used 4.5 vCPU-minutes.", "Of these, the runs added for a study of the band edges with spin–orbit coupling (methods run: r²SCAN, r²SCAN+SOC) used 2.7 vCPU-minutes.", "A calculation may also rest on runs that weren't added for it."]}}